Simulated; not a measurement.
{"formula": "CsLiNpS3", "space_group": "Cmcm", "property": "effective masses", "method": {"name": "r²SCAN+rVV10 without spin–orbit coupling or phonons, as the bare bands' conductivity masses, averaged over each edge's carriers at 300 K", "program": "The DFT code and BoltzTraP2 26.3.1"}, "notes": ["A carrier's mass is the harmonic mean over directions.", "The distance to the next band is the least at one k-point, among the states within 0.1 eV of the edge.", "The moments are held in their order, which a real crystal may have lost at 300 K. Another order, even of nearly the same energy, can halve or double a heavy mass.", "Values are capped at 50 mₑ. A heavier mass is only rough, and the interpolation's noise can make it far too light.", "In reality an actinide's 5f bands are much changed by spin–orbit coupling and by correlation, which are left out, so the figures for any edge that is made of them are only a rough guide.", "The remaining notes are on the crystal's structure and ground state.", "A partly filled 5f shell has several states in r²SCAN, and a calculation can end in one that is up to 0.1 eV per atom above the lowest, with another gap and another ranking of the magnetic orders.", "The ground state's moments on neptunium are the spins alone, without the orbital moments that spin–orbit coupling brings. The real moments on neptunium, and their order, may be quite different, or they may vanish.", "r²SCAN puts the filled 5f levels of neptunium too high and the empty ones too low, so the real gap may be much wider than r²SCAN's.", "With spin–orbit coupling a gap in r²SCAN+rVV10 is usually too narrow, so it needn't be nearer the real one than the gap without.", "r²SCAN+rVV10 can choose the wrong magnetic order, or give one to a crystal that really has none."], "caution": "Some of these results are doubtful; see the notes after them.", "structure": {"cell": {"a": 4.087, "b": 14.837, "c": 10.527}, "sites": [["Cs", "4c", 0, 0.2617, 0.25], ["Li", "4c", 0, 0.5408, 0.25], ["Np", "4a", 0, 0, 0], ["S", "4c", 0, 0.9553, 0.25], ["S", "8f", 0, 0.385, 0.5482]], "relaxed_in": "r²SCAN+rVV10", "starting_structure": "a calculated one from the Open Quantum Materials Database"}, "values": {"electron_mass_mₑ": 5.7, "electron_masses_by_direction_mₑ": {"along c": 2.8, "along a": 6.3, "along b": "over 50"}, "electron_density_of_states_mass_mₑ": 8.1, "effective_density_of_conduction_states_at_300_K_per_cm3": 5.8e+20, "distance_to_the_next_conduction_band_of_its_spin_eV": 0.0, "hole_mass_mₑ": 3.4, "hole_masses_by_direction_mₑ": {"along a": 2.0, "along c": 2.8, "along b": 45}, "hole_density_of_states_mass_mₑ": 4.6, "effective_density_of_valence_states_at_300_K_per_cm3": 2.5e+20, "distance_to_the_next_valence_band_of_its_spin_eV": 0.03}, "ground_state": {"method": "r²SCAN+rVV10", "program": "dft", "energy_above_hull_meV_per_atom": 0, "magnetic_order": "antiferromagnetic"}, "notes_on_the_results": {"notes": ["Electrons: 2.75 mₑ along c, 6.33 along a and 160 along b, with a harmonic mean of 5.69. Their density-of-states mass, with all bands and valleys, is 8.10 mₑ. At the edge's own wavevector, the next band of its spin lies 0.07 eV higher. Among the states within 0.1 eV of the edge, that vertical distance falls to zero.", "The gap of these bands, 1.17 eV, is well under HSE06's, 2.63, so their edges may be other states than the real ones, or have other shapes.", "The magnetic cell is twice as large as the crystal's primitive cell. That folds the bands, so the next band can be the same one, brought from another wavevector."], "on_the_method": {"known_error": "We have no test on magnets or on bands as narrow as its electrons' and holes', whose masses depend strongly on the functional, and whose real carriers often hop as small polarons."}}, "run_times": {"this_property": ["r²SCAN+rVV10 single point with band energies, 7 runs (24 atoms, 60 k-points, spin-polarised): from 3.9 min (bands at 226 k-points) to 22 min (bands at 320 k-points) on 16 vCPUs, summing to 76 min.", "BoltzTraP2, band interpolation and Boltzmann transport (24 atoms, 24 bands, 726 irreducible k-points): 20 s on 4 vCPUs (Intel Xeon).", "Together these used 20 vCPU-hours."]}}